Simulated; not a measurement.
{"film": "NiSi2", "face": "NiSi₂(111)", "precursor": "Ni(CH2CHCH2)Cp", "co_reactants": ["SiH3N(CH3)2"], "abbreviations": {"CpH": "cyclopentadiene, C5H6", "Cp": "cyclopentadienyl, C5H5"}, "about": "A calculated cycle of thermal atomic layer deposition (ALD), in growth on one face of the film itself, so it says nothing of nucleation on another material. Its values are calculated, and use a measurement only where they say so. The precursor and the process may never have been tried, and volatility wasn't calculated. * marks an adsorbed species, (g) a gas and (s) a solid. Formulas show which atoms are joined, and no multiple bonds.", "caveat": "In rev-vdW-DF2's tests of this slab with Cl, CO and an adatom, a finer k-mesh than the energies' moved an energy of adsorption by up to 0.02 eV (2.5%), a wider cell (where the site was the same) by 0.009 eV (1.1%), and more held layers by 0.01 eV (1.2%), where the percentages are of those energies' mean size.", "series": ["Thermal ALD on NiSi₂(111) with SiH3N(CH3)2, in which the metal's precursor changes", "Thermal ALD on NiSi₂(111) from Ni(CH2CHCH2)Cp, in which the co-reactant changes", "Thermal ALD from Ni(CH2CHCH2)Cp and SiH3N(CH3)2, in which the film or its face changes"], "conditions": "Ni(CH2CHCH2)Cp at 10 Pa for 2 s, then SiH3N(CH3)2 at 100 Pa for 10 s, each followed by 5 s in vacuum.", "method": {"slab": "The slab was cut from the crystal at rev-vdW-DF2's lattice (a = 5.437 Å), and is 10.9 Å thick, with its lowest 50% of atoms held and Si outermost. In rev-vdW-DF2 it had the lowest surface energy of 18 endings of 9 low-index faces that aren't polar, each in its smallest cell, at chemical potentials midway between those of the film's equilibria with its two neighbouring solids.", "dft": "Plane-wave PAW DFT in our DFT code. Each adsorbed fragment and each step was calculated alone on a slab about 11 to 14 Å wide. Learned potentials proposed poses and paths, and rev-vdW-DF2 gave the structures and the adsorbates' harmonic vibrations. r²SCAN+rVV10, optB88-vdW and RPBE are single points on those. optB88-vdW is close kin to rev-vdW-DF2, so their agreement shows little. RPBE has no dispersion, and can leave a molecule unbound on those structures, which acts as a false barrier to its landing, so its kinetics means little for bulky precursors.", "network": "The steps were listed by rule: the loss of each ligand, the scissions of small fragments, chosen transfers of H and of ligands, and the ways to volatile products. A step outside that list may be faster. A metal complex or silane that any of our cycles doses is taken only in the pose in which it lands, even where a step makes it on the face. Some have a form that is lower by 0.2 to about 2 eV, so such a step can be far too slow. A larger ligand breaks down only by the one or two routes that a rough search with the learned potential PET-MAD found easiest, and takes H in one order. That choice matters: for one Ru precursor, adding other cycles' carbon fragments cut the growth 7 to 600 times, and the precursor's own deposition thousands of times.", "rates": "Harmonic transition-state theory, on the adsorbates' own modes less a saddle's lowest, with those under 50 cm⁻¹ raised to that, and ideal gases with their full entropy. There's no tunnelling, and equivalent paths count once. Diffusion and a molecule's landing in its adsorbed state are assumed to have no barrier. An atom joins or leaves a solid, with no barrier, as a bare adatom. On a flat face a lone one usually lies well above the solid, so the last ligand may leave more easily at a real step or island. A metal atom can also do so with one of the face's O, as at a kink, and in a further run with one halogen. Either can give etching, which may or may not be real. Where DFT's layers of a compound film's own elements, or of Al or Zn, gather into islands, atoms also pass straight between those and the solids, which can speed etching as well as growth, though a step's values are a lone adatom's. Other atoms first have to leave theirs.", "simulation": "Our own mean-field rate equations, with 15 sites a nm² and nothing fitted to measurements, ran from the clean face for up to 100 cycles. Residues can go on building up for thousands, so even a growth that isn't marked as still changing may later fall, or stop. By-products never return, one with a metal, Si or B but no C or H leaves no faster than its vapour pressure in that functional allows (where it isn't also a reactant, and the calculated solids and 100 Pa of O2 can make it up; RPBE's is often many powers of ten above the others', and can give false etching), and the face keeps its structure. In a cycle, residues stay on top and block the face, and a solid that their chemical potentials favour is only noted. The precursor was also run by itself, on the steps that all its cycles on this face share, and once more with its metal's carbides, nitrides, oxides and phosphides free to grow and one atomic layer of the film within reach. Any carbon of its own can also become graphite, with no barrier, in a third such run, and in no other. In those three its own O, and its N except on a nitride, are crowded as its other fragments are. No other solid has a surface of its own, so the model can miss the growth of an oxide that ends a real window. The cycles ended sooner only where they repeated exactly, or were very slow to integrate. Any others are marked as still changing if their deposit varied by over 5% plus 0.005 atoms a nm² in the last 30, unless they swing. A swing's mean can depend on the time steps. The metal and each calculated compound of the film's two elements can grow, with no barrier to nucleation or to mixing, though a bare metal atom reaches a compound only through its pure solid, and one atomic layer of the earlier film can react in each cycle, or in the whole of a reactant's run by itself. Many windows rest on that depth. Si or B that nothing takes up stays adsorbed, so its dose limits itself by assumption. Bare foreign adatoms that are under 1e-20 a site name no solid, unless the face also holds islands of them, or bare carbon chains.", "crowding": "A fragment's binding weakens as in DFT's layers of it, or of one with the same two or more atoms other than H, and steeply beyond the densest, which a small cell can make too sharp for a large ligand. Any other, and NH3, is raised by the layer's spreading pressure times its van der Waals footprint, and if it's volatile by at most its binding. Any attraction in DFT's layers is left out, unless single atoms gather into islands. A gas with a calculated vapour pressure counts as volatile above 1e-4 Pa, a sharp switch that can itself start or stop the growth. Only this cycle's own layers lend their curves, so another cycle on this face may crowd the same fragment differently. A molecule that may lie on top of the layer takes almost no room, so one that evaporates slowly can pile up past a layer. A metal complex's saddle is raised as its reactants are, and any other by the mean of its two sides. There are no hydrogen bonds between unlike species, so NH3 and H2O are hindered too much. In 5678 of our rev-vdW-DF2 calculations of a fragment or a saddle in a layer of another, made after this rule was chosen, the mean rise was 0.52 eV, and 0.80 eV by this rule, whose mean error was 0.50 eV (77% of the rises' mean size). 40% of those layers were of O, CO, Cl or F, and 75% on pure metals. A full layer can jam, since a step's products need their whole size in it, which can give a false lack of growth. Growth can be very sensitive to those sizes: making one residue 7% smaller cut one cycle's a hundredfold, and giving fragments that differ only in H their own sizes, in place of one, moved some onsets by over 200 K, in several functionals alike. The model also assumes that H crowds only H, that bare metal atoms crowd only each other, that a co-reactant's own O, N, halogen, Si, B, Al or Zn species crowd only each other (but for O beside a halide or oxide precursor), and that all the rest crowd each other. In DFT's layers those groups do crowd each other. The assumption stands in for a real layer's defects and for reactions on top of it, so the groups' amounts can add up to more than a real face holds. One further run has a single group. Where a layer was calculated in two cells, and its lone fragment binds more strongly in the wider one than in the narrower, that gain is left out, as is any smaller repulsion."}, "checks_against_measurements": ["This model missed our pass mark against published processes (70% of each outcome right, and temperatures within 50 K, better than guessing their median and 75% in order). So did an earlier version, whose cases guided its changes. It ran at its own doses, on flat faces, and is fitted to no case, but wasn't built blind to any. Growth counted, self-limited or not, at any temperature that the paper tried, unless one foreign solid stayed favoured. The figures are rev-vdW-DF2's. Its new cases are too few for a pass. Of 6 processes that grew the metal, it grew it in 3, but all of those are just old cases with one more dose. In 6 that grew an oxide or a nitride, it grew no metal, but nothing else either. For 7 precursors, its temperatures of decomposition were a mean 219 K from the published ones (42% of the absolute temperature; +162 K with its sign), or 120 K (23%; +40 K) if their carbon can become graphite, against 85 K for guessing their median. Many of the published ones are only upper bounds, and one is disputed. On the old cases, which are no test of the changes, it grew the metal in 19 of the 24 that did (RPBE in 4, and rev-vdW-DF2 in 2 if every adsorbate crowds every other), and wrongly in 3 of the 11 that didn't. It was off by 78 K (16%; +58 K) in 18 lowest reported temperatures of growth, against 47 K for guessing, and by 267 K (50%; +255 K) in 8 of decomposition, or 126 K (24%; +37 K) with graphite, against 86 K. Temperatures outside 50 to 650 °C count as those ends, and without graphite 9 of the 15 precursors didn't decompose below 650 °C. Most of the processes that grew the metal burn the ligands of Ru, Rh or Ir, and none confirms the model's growth from a chloride, or of a silicide or an aluminide.", "Against the tabulated enthalpies of 26 whole reactions of 12 precursors (halides, carbonyls and RuO₄), for each molecule of precursor, the mean absolute error was 1.57 eV (47% of the mean size) in rev-vdW-DF2, 1.59 (47%) in r²SCAN+rVV10, 1.94 (57%) in optB88-vdW and 1.76 (52%) in RPBE. Every one was too far uphill in every method, so the methods' spread doesn't show this error. VASP repeated three of them in all but RPBE, and was a further 0.05 to 0.36 eV uphill (2% to 13% of the error). In rev-vdW-DF2, 93 differences between them of over 0.3 eV (5.1 on average) were 15% off, and 95% had the right sign. So rev-vdW-DF2 missed our pass mark (0.5 eV and 15%). For 3 that burn two precursors' ligands, the mean absolute error was 5.53 eV (8.9% of the mean size) in rev-vdW-DF2, 4.46 (7.1%) in r²SCAN+rVV10, 5.67 (9.1%) in optB88-vdW and 4.88 (7.8%) in RPBE. So rev-vdW-DF2 missed our pass mark (the same).", "Against 15 barriers of small molecules on Ru, Rh, Ir and NiAl, derived from measurements (three are those of functionals that match molecular beams, one of them RPBE), the mean absolute error was 0.41 eV (46% of the mean size) in rev-vdW-DF2, 0.50 (55%) in r²SCAN+rVV10, 0.35 (39%) in optB88-vdW and 0.16 (18%) in RPBE. On average rev-vdW-DF2 put the 7 from the gas 0.56 eV (77%) too low, the 5 splittings on the surface 0.29 eV (31%) too low and the 3 recombinations 0.28 eV (22%) too high. In rev-vdW-DF2, 29 differences between them of over 0.2 eV (0.87 on average) were 58% off, and 86% had the right sign. So rev-vdW-DF2 missed our pass mark (0.2 eV and 25%, with differences under 50% off and 85% right in sign). RPBE met it. Trends between faces are barely tested. No measured case had a halogen, a precursor or a large ligand, or was on Mo or a silicide.", "Against 9 binding energies of H, O and small molecules on Ru, Rh and Ir, derived from measurements, the mean absolute error was 0.33 eV (29% of the mean size) in rev-vdW-DF2, 0.49 (43%) in r²SCAN+rVV10, 0.33 (29%) in optB88-vdW and 0.29 (25%) in RPBE. In rev-vdW-DF2, all of them were too strong. RPBE's error is mostly that of NH₃ and two alkanes, which it binds too weakly or not at all. In rev-vdW-DF2, 7 differences between them of over 0.2 eV (0.61 on average) were 25% off, and 100% had the right sign. So rev-vdW-DF2 missed our pass mark (0.2 eV and 25%, with differences under 50% off and 85% right in sign). Trends between faces are barely tested. No measured case had a halogen, a precursor or a large ligand, or was on Mo or a compound."], "this_network": {"fragments": 92, "steps": {"with a saddle": 135, "with no saddle on their lowest proposed path": 4, "with an estimated top": 5}, "layers": 18}, "how_steps_are_given": "Each functional's list is the reaction energy and the barrier (electronic, in eV), and log10 of the rate constant per second at 200, 300 and 400 °C. All are for the bare face, and count from reactants that lie apart, so crowding changes them. A rate is the constant times each reactant's coverage, and a landing's is for one site at its dose's pressure. The bonds and the prefactor are rev-vdW-DF2's, and the prefactor goes with the electronic barrier at 300 °C. The lists of fastest steps rank only scissions, chosen transfers and desorption, and not additions or most other reverse steps, which may be faster.", "cycle": {"simulation": "rev-vdW-DF2's at 300 °C", "outcome": "self-limited growth", "its last cycle's balance for each Ni atom, to two figures, without traces but with side reactions, which an endless supply of gas can make huge": "Ni(CH2CHCH2)Cp(g) + 2 SiH3N(CH3)2(g) → NiSi2(s) + 0.98 CpH(g) + 0.73 CH3CHCH2(g) + 1.6 HN(CH3)2(g) + 0.27 CH2CCH2(g) + 0.41 CH3NCH2(g) + 1.7 H2(g)", "route": "One closed route along that cycle's net flows, for one unit of NiSi2. Others run beside it, so its net reaction needn't be the balance.", "net": {"reaction": "Ni(CH2CHCH2)Cp(g) + 2 SiH3N(CH3)2(g) → NiSi2(s) + CpH(g) + CH3CHCH2(g) + 2 HN(CH3)2(g) + H2(g)", "electronic energy, and free energy at 200, 300 and 400 °C with each gas at 1 bar, in eV": {"rev-vdW-DF2": [-1.87, -2.86, -3.11, -3.35], "r²SCAN+rVV10": [-1.89, -2.88, -3.13, -3.37], "optB88-vdW": [-1.54, -2.53, -2.77, -3.02], "RPBE": [-1.93, -2.92, -3.16, -3.41]}, "agreement": "The functionals agree on the sign at 300 °C, where they differ by up to 0.39 eV, or 13% of its mean size.", "by_other_methods": {"about": "Enthalpy at 298 K, partly from measurement. The gases and the solid's free atoms are in each method, in Gaussians, with rev-vdW-DF2's vibrations. The atoms condense by their elements' measured enthalpies of sublimation (CRC Handbook, 2000), and a compound forms from its elements in rev-vdW-DF2. It has no spin–orbit coupling, whose lowering of a heavy atom would put deposition further downhill. No rate or simulation uses it. Against the tabulated enthalpies of 12 reductions of gaseous halides and oxides by H₂, the mean absolute error was 0.46 eV (20% of the mean size) in ωB97M-V, 0.55 (23%) in ωB97M(2) and 0.35 (15%) in CCSD(T). So ωB97M-V missed our pass mark (0.5 eV and 15%). On the 26 reactions by which the slabs' methods were checked, the mean absolute error was 0.72 eV (21% of the mean size) in ωB97M-V, 0.85 (25%) in ωB97M(2) and 0.32 (9.4%) in CCSD(T). On the 3 that burn ligands, the mean absolute error was 1.68 eV (2.7% of the mean size) in ωB97M-V, 1.68 (2.7%) in ωB97M(2) and 0.32 (2.1%) in CCSD(T) (on the 1 that gave a value). No scored case had Rh or Ir. The double hybrid ωB97M(2) can break down on Ni and Co complexes: it gives 4.0 eV for Ni(CO)4 → Ni + 4 CO, over twice CCSD(T)'s 1.9. No scored case had Co.", "enthalpy_at_25_°C_eV": {"CCSD(T)": -1.4, "ωB97M-V": -2.24, "ωB97M(2)": -0.31}}}, "doses": [{"dose": "Ni(CH2CHCH2)Cp", "sum": "Ni(CH2CHCH2)Cp(g) + 2 Si* → NiSi2(s) + cyclo[CCHCHCHCH]* + CH3CHCH2(g)", "steps": [{"step": "Ni(CH2CHCH2)Cp(g) → Ni(CH2CHCH2)(Cp)*", "rev-vdW-DF2": [-1.72, 0.0, 3.8, 3.8, 3.7], "r²SCAN+rVV10": [-1.94, 0.0, 3.8, 3.8, 3.7], "optB88-vdW": [-1.84, 0.0, 3.8, 3.8, 3.7], "RPBE": [-0.45, 0.0, 2.7, 2.0, 1.6]}, {"step": "Ni(CH2CHCH2)(Cp)* → Ni(Cp)* + CH2CHCH2*", "note": "Its top is the highest of several saddles.", "rev-vdW-DF2": [-1.27, 0.31, 10.8, 11.3, 11.7], "r²SCAN+rVV10": [-1.28, 0.43, 9.5, 10.3, 10.8], "optB88-vdW": [-1.19, 0.25, 11.4, 11.8, 12.2], "RPBE": [-1.08, 0.27, 11.2, 11.7, 12.1], "bonds_at_the_saddle": "Ni–C 2.82 Å", "log10_prefactor": 14.0}, {"step": "Ni(Cp)* → Ni* + (Cp)*", "rev-vdW-DF2": [0.28, 0.51, 7.8, 8.8, 9.4], "r²SCAN+rVV10": [0.31, 0.62, 6.7, 7.8, 8.6], "optB88-vdW": [0.23, 0.49, 8.0, 8.9, 9.5], "RPBE": [0.17, 0.51, 7.9, 8.8, 9.4], "bonds_at_the_saddle": "Ni–C 2.39 Å", "log10_prefactor": 13.2}, {"step": "(Cp)* → cyclo[CCHCHCHCH]* + H*", "rev-vdW-DF2": [0.08, 1.33, -0.6, 1.6, 3.2], "r²SCAN+rVV10": [-0.07, 1.25, 0.2, 2.3, 3.7], "optB88-vdW": [0.13, 1.44, -1.8, 0.6, 2.3], "RPBE": [0.25, 1.5, -2.4, 0.1, 1.9], "bonds_at_the_saddle": "C–H 1.75 Å", "log10_prefactor": 13.3}, {"step": "CH2CHCH2* + H* → CH3CHCH2*", "rev-vdW-DF2": [-0.15, 0.72, 6.9, 8.2, 9.1], "r²SCAN+rVV10": [-0.06, 0.79, 6.1, 7.6, 8.6], "optB88-vdW": [-0.13, 0.76, 6.4, 7.8, 8.8], "RPBE": [-0.24, 0.59, 8.2, 9.3, 10.0], "bonds_at_the_saddle": "C–H 1.38 Å", "log10_prefactor": 14.5}, {"step": "CH3CHCH2* → CH3CHCH2(g)", "rev-vdW-DF2": [1.07, 1.07, 7.2, 9.0, 10.3], "r²SCAN+rVV10": [1.23, 1.23, 5.4, 7.6, 9.1], "optB88-vdW": [1.1, 1.1, 6.8, 8.7, 10.1], "RPBE": [0.33, 0.33, 13.0, 13.1, 13.1], "log10_prefactor": 18.4}, {"step": "Ni* → Ni(s)", "reaction_energy_eV": {"rev-vdW-DF2": 0.28, "r²SCAN+rVV10": 0.28, "optB88-vdW": 0.23, "RPBE": 0.4}}, {"step": "1/2 Ni(s) + Si* → 1/2 NiSi2(s)", "times": "2", "reaction_energy_eV": {"rev-vdW-DF2": -0.59, "r²SCAN+rVV10": -0.73, "optB88-vdW": -0.47, "RPBE": -0.49}}]}, {"dose": "SiH3N(CH3)2", "sum": "2 SiH3N(CH3)2(g) + cyclo[CCHCHCHCH]* → CpH(g) + 2 HN(CH3)2(g) + H2(g) + 2 Si*", "steps": [{"step": "SiH3N(CH3)2(g) → SiH3N(CH3)2*", "times": "2", "rev-vdW-DF2": [-0.93, 0.0, 5.0, 4.9, 4.9], "r²SCAN+rVV10": [-1.06, 0.0, 5.0, 4.9, 4.9], "optB88-vdW": [-0.97, 0.0, 5.0, 4.9, 4.9], "RPBE": [0.16, 0.16, -2.8, -2.2, -1.8]}, {"step": "SiH3N(CH3)2* → SiH2N(CH3)2* + H*", "times": "2", "rev-vdW-DF2": [-0.44, 0.28, 9.4, 9.8, 10.1], "r²SCAN+rVV10": [-0.59, 0.29, 9.2, 9.7, 10.0], "optB88-vdW": [-0.43, 0.33, 8.9, 9.4, 9.7], "RPBE": [-0.47, 0.32, 8.9, 9.4, 9.8], "bonds_at_the_saddle": "Si–H 1.58 Å", "log10_prefactor": 12.2}, {"step": "SiH2N(CH3)2* → N(CH3)2* + SiH2*", "times": "2", "rev-vdW-DF2": [0.02, 0.31, 10.6, 11.1, 11.5], "r²SCAN+rVV10": [0.0, 0.32, 10.5, 11.0, 11.4], "optB88-vdW": [0.05, 0.33, 10.4, 10.9, 11.4], "RPBE": [-0.12, 0.3, 10.7, 11.2, 11.6], "bonds_at_the_saddle": "N–Si 2.97 Å", "log10_prefactor": 13.8}, {"step": "SiH2* → SiH* + H*", "times": "2", "rev-vdW-DF2": [-0.1, 0.39, 9.5, 10.1, 10.5], "r²SCAN+rVV10": [-0.14, 0.42, 9.1, 9.8, 10.3], "optB88-vdW": [-0.12, 0.42, 9.2, 9.9, 10.3], "RPBE": [-0.13, 0.37, 9.7, 10.3, 10.7], "bonds_at_the_saddle": "Si–H 1.98 Å", "log10_prefactor": 13.5}, {"step": "N(CH3)2* + SiH* → SiHN(CH3)2*", "times": "2", "rev-vdW-DF2": [-0.04, 0.39, 7.7, 8.5, 9.0], "r²SCAN+rVV10": [-0.1, 0.44, 7.2, 8.0, 8.6], "optB88-vdW": [0.01, 0.41, 7.6, 8.3, 8.9], "RPBE": [0.12, 0.46, 7.0, 7.9, 8.5], "bonds_at_the_saddle": "N–Si 2.60 Å", "log10_prefactor": 11.9}, {"step": "SiHN(CH3)2* → SiN(CH3)2* + H*", "times": "2", "rev-vdW-DF2": [-0.14, 0.49, 8.8, 9.6, 10.1], "r²SCAN+rVV10": [-0.15, 0.59, 7.7, 8.7, 9.4], "optB88-vdW": [-0.16, 0.51, 8.6, 9.4, 10.0], "RPBE": [-0.16, 0.5, 8.7, 9.5, 10.1], "bonds_at_the_saddle": "Si–H 1.79 Å", "log10_prefactor": 13.9}, {"step": "cyclo[CCHCHCHCH]* + H* → (Cp)*", "rev-vdW-DF2": [-0.08, 1.25, 0.3, 2.6, 4.2], "r²SCAN+rVV10": [0.07, 1.33, -0.5, 1.9, 3.6], "optB88-vdW": [-0.13, 1.31, -0.4, 2.0, 3.7], "RPBE": [-0.25, 1.25, 0.3, 2.5, 4.2], "bonds_at_the_saddle": "C–H 1.75 Å", "log10_prefactor": 13.6}, {"step": "(Cp)* + H* → CpH*", "rev-vdW-DF2": [-0.36, 0.89, 3.7, 5.2, 6.3], "r²SCAN+rVV10": [-0.34, 0.99, 2.6, 4.3, 5.6], "optB88-vdW": [-0.31, 0.96, 2.9, 4.6, 5.8], "RPBE": [-0.25, 0.92, 3.3, 4.9, 6.1], "bonds_at_the_saddle": "C–H 1.33 Å", "log10_prefactor": 13.0}, {"step": "CpH* → CpH(g)", "rev-vdW-DF2": [1.46, 1.46, 3.5, 6.1, 7.8], "r²SCAN+rVV10": [1.65, 1.65, 1.5, 4.4, 6.4], "optB88-vdW": [1.48, 1.48, 3.3, 5.9, 7.7], "RPBE": [0.45, 0.45, 13.0, 13.1, 13.1], "log10_prefactor": 18.9}, {"step": "SiN(CH3)2* + H* → HN(CH3)2* + Si*", "times": "2", "note": "Its top is the highest of several saddles.", "rev-vdW-DF2": [0.03, 0.93, 4.3, 6.0, 7.2], "r²SCAN+rVV10": [0.13, 1.06, 2.9, 4.9, 6.2], "optB88-vdW": [0.04, 0.96, 4.1, 5.8, 7.0], "RPBE": [-0.16, 0.74, 6.3, 7.6, 8.6], "bonds_at_the_saddle": "N–Si 1.84 Å, N–H 1.44 Å", "log10_prefactor": 14.2}, {"step": "HN(CH3)2* → HN(CH3)2(g)", "times": "2", "rev-vdW-DF2": [1.17, 1.17, 5.7, 7.6, 8.9], "r²SCAN+rVV10": [1.34, 1.34, 3.8, 6.0, 7.6], "optB88-vdW": [1.19, 1.19, 5.5, 7.4, 8.8], "RPBE": [0.39, 0.39, 13.0, 13.1, 13.1], "log10_prefactor": 17.9}, {"step": "2 H* → H2*", "rev-vdW-DF2": [0.52, 1.32, 0.0, 2.3, 3.9], "r²SCAN+rVV10": [0.79, 1.58, -2.8, 0.0, 1.9], "optB88-vdW": [0.54, 1.36, -0.5, 1.9, 3.5], "RPBE": [0.45, 1.36, -0.5, 1.9, 3.5], "bonds_at_the_saddle": "H–H 1.08 Å", "log10_prefactor": 13.9}, {"step": "H2* → H2(g)", "rev-vdW-DF2": [0.05, 0.05, 11.3, 11.2, 11.1], "r²SCAN+rVV10": [0.04, 0.04, 11.4, 11.3, 11.2], "optB88-vdW": [0.06, 0.06, 11.1, 11.1, 11.0], "RPBE": [-0.02, 0.0, 12.0, 11.8, 11.6], "log10_prefactor": 11.6}]}]}, "competing_reactions": {"fastest_steps_of_each_reactant_and_ligand": {"Ni(CH2CHCH2)(Cp)*": [{"step": "Ni(CH2CHCH2)(Cp)* → Ni(Cp)* + CH2CHCH2*", "values": "as above"}, {"step": "Ni(CH2CHCH2)(Cp)* → Ni(CH2CHCH2)* + (Cp)*", "note": "Its top is the highest of several saddles.", "rev-vdW-DF2": [-1.26, 0.43, 8.6, 9.4, 10.0], "r²SCAN+rVV10": [-1.28, 0.59, 7.0, 8.1, 8.8], "optB88-vdW": [-1.2, 0.4, 9.0, 9.7, 10.2], "RPBE": [-1.2, 0.46, 8.3, 9.2, 9.8], "bonds_at_the_saddle": "Ni–C 2.10 Å", "log10_prefactor": 13.2}, {"step": "Ni(CH2CHCH2)(Cp)* → Ni(cyclo[CCHCHCHCH])(CH2CHCH2)* + H*", "note": "Its top is the highest of several saddles.", "rev-vdW-DF2": [-0.63, 0.99, 5.2, 6.7, 7.8], "r²SCAN+rVV10": [-0.89, 1.1, 3.9, 5.7, 6.9], "optB88-vdW": [-0.61, 1.02, 4.8, 6.4, 7.5], "RPBE": [-0.27, 1.18, 3.1, 5.0, 6.3], "bonds_at_the_saddle": "C–H 1.65 Å", "log10_prefactor": 15.4}, {"step": "Ni(CH2CHCH2)(Cp)* → Ni(CH2CHCH2)Cp(g)", "rev-vdW-DF2": [1.72, 1.72, 0.6, 3.6, 5.7], "r²SCAN+rVV10": [1.94, 1.94, -1.7, 1.7, 4.1], "optB88-vdW": [1.84, 1.84, -0.7, 2.6, 4.8], "RPBE": [0.45, 0.45, 13.0, 13.1, 13.1], "log10_prefactor": 18.7}], "SiH3N(CH3)2*": [{"step": "SiH3N(CH3)2* → SiH3N(CH3)2(g)", "rev-vdW-DF2": [0.93, 0.93, 9.1, 10.6, 11.6], "r²SCAN+rVV10": [1.06, 1.06, 7.8, 9.5, 10.7], "optB88-vdW": [0.97, 0.97, 8.7, 10.3, 11.4], "RPBE": [-0.16, 0.0, 13.0, 13.1, 13.1], "log10_prefactor": 18.8}, {"step": "SiH3N(CH3)2* → SiH2N(CH3)2* + H*", "values": "as above"}, {"step": "SiH3N(CH3)2* → N(CH3)2* + SiH3*", "note": "Its top isn't a converged saddle, but is held where a learned potential's was.", "rev-vdW-DF2": [-0.47, 0.41, 9.1, 9.7, 10.1], "r²SCAN+rVV10": [-0.55, 0.43, 8.9, 9.5, 10.0], "optB88-vdW": [-0.5, 0.45, 8.7, 9.4, 9.8], "RPBE": [-0.7, 0.4, 9.2, 9.8, 10.2], "log10_prefactor": 13.3}], "CH2CHCH2*": [{"step": "CH2CHCH2* → CH2CCH2* + H*", "rev-vdW-DF2": [0.18, 1.29, 1.3, 3.5, 5.0], "r²SCAN+rVV10": [0.05, 1.21, 2.2, 4.2, 5.6], "optB88-vdW": [0.23, 1.4, 0.1, 2.5, 4.2], "RPBE": [0.29, 1.42, 0.0, 2.4, 4.1], "bonds_at_the_saddle": "C–H 1.73 Å", "log10_prefactor": 14.8}, {"step": "CH2CHCH2* → CH2CHCH* + H*", "rev-vdW-DF2": [0.25, 1.54, -0.6, 2.0, 3.8], "r²SCAN+rVV10": [0.1, 1.57, -0.9, 1.8, 3.6], "optB88-vdW": [0.21, 1.61, -1.3, 1.4, 3.4], "RPBE": [0.17, 1.52, -0.4, 2.2, 4.0], "bonds_at_the_saddle": "C–H 1.41 Å", "log10_prefactor": 15.5}, {"step": "CH2CHCH2* → CH2CH* + CH2*", "rev-vdW-DF2": [0.81, 1.84, -5.0, -1.7, 0.7], "r²SCAN+rVV10": [0.8, 1.83, -4.9, -1.6, 0.8], "optB88-vdW": [0.77, 1.86, -5.1, -1.8, 0.6], "RPBE": [0.71, 1.95, -6.0, -2.5, 0.0], "bonds_at_the_saddle": "C–C 2.54 Å", "log10_prefactor": 14.6}], "(Cp)*": [{"step": "(Cp)* → cyclo[CCHCHCHCH]* + H*", "values": "as above"}, {"step": "(Cp)* → CHCHCHCHCH*", "rev-vdW-DF2": [0.44, 1.66, -4.8, -1.9, 0.2], "r²SCAN+rVV10": [0.29, 1.63, -4.4, -1.5, 0.5], "optB88-vdW": [0.39, 1.69, -5.1, -2.1, 0.0], "RPBE": [0.52, 1.88, -7.1, -3.8, -1.4], "bonds_at_the_saddle": "C–C 2.45 Å", "log10_prefactor": 12.8}]}, "the_precursor_alone": {"about": "One dose and purge of the precursor on the clean face at 400 °C, in rev-vdW-DF2's simulation.", "gases_given_off_less_taken_up_per_nm2": {"Ni(CH2CHCH2)Cp(g)": -6.8, "CH3CHCH2(g)": 4.4, "CH2CCH2(g)": 2.3, "CpH(g)": 2.1}, "left_on_each_nm2": {"cyclo[CCHCHCHCH]*": 3.8, "cyclo[CH(Si)CHCHCHCH]*": 0.92, "CHCHCH*": 0.14}, "one_of_its_routes": "1/3 NiSi2(s) + Ni(CH2CHCH2)Cp(g) → 2/3 Ni2Si(s) + cyclo[CCHCHCHCH]* + CH3CHCH2(g)", "steps": [{"step": "Ni(CH2CHCH2)Cp(g) → Ni(CH2CHCH2)(Cp)*", "values": "as above"}, {"step": "Ni(CH2CHCH2)(Cp)* → Ni(Cp)* + CH2CHCH2*", "values": "as above"}, {"step": "Ni(Cp)* → Ni* + (Cp)*", "values": "as above"}, {"step": "(Cp)* → cyclo[CCHCHCHCH]* + H*", "values": "as above"}, {"step": "CH2CHCH2* + H* → CH3CHCH2*", "values": "as above"}, {"step": "CH3CHCH2* → CH3CHCH2(g)", "values": "as above"}, {"step": "Ni* → Ni(s)", "values": "as above"}, {"step": "2/3 NiSi2(s) → 1/3 Ni2Si(s) + Si*", "times": "2", "reaction_energy_eV": {"rev-vdW-DF2": 0.22, "r²SCAN+rVV10": 0.38, "optB88-vdW": 0.13, "RPBE": 0.14}}, {"step": "1/2 Ni(s) + Si* → 1/2 NiSi2(s)", "times": "2", "values": "as above"}]}, "by_thermodynamics": {"about": "Each reactant's most favourable overall reaction by itself or with the film, whatever its rate, among the calculated solids and this network's gases, by rev-vdW-DF2's free energy at 300 °C.", "Ni(CH2CHCH2)Cp": {"reaction": "9 NiSi2(s) + Ni(CH2CHCH2)Cp(g) → 10 NiSi(s) + 8 SiC(s) + 5 H2(g)", "electronic energy, and free energy at 200, 300 and 400 °C with each gas at 1 bar, in eV": {"rev-vdW-DF2": [-7.08, -9.55, -9.84, -10.15], "r²SCAN+rVV10": [-6.74, -9.21, -9.51, -9.82], "optB88-vdW": [-7.92, -10.39, -10.69, -10.99], "RPBE": [-3.96, -6.43, -6.72, -7.03]}, "agreement": "The functionals agree on the sign at 300 °C, where they differ by up to 3.97 eV, or 43% of its mean size."}, "SiH3N(CH3)2": {"reaction": "7/4 NiSi2(s) + SiH3N(CH3)2(g) → 1/4 Si3N4(s) + 7/4 NiSi(s) + 2 SiC(s) + 9/2 H2(g)", "electronic energy, and free energy at 200, 300 and 400 °C with each gas at 1 bar, in eV": {"rev-vdW-DF2": [-2.16, -4.37, -4.69, -5.01], "r²SCAN+rVV10": [-2.15, -4.36, -4.67, -5.0], "optB88-vdW": [-2.39, -4.6, -4.91, -5.24], "RPBE": [-0.97, -3.18, -3.5, -3.82]}, "agreement": "The functionals agree on the sign at 300 °C, where they differ by up to 1.41 eV, or 32% of its mean size."}}, "decomposition_in_the_gas": {"method": "Single points in Gaussian bases in our DFT code, on PBE0-D3(BJ) structures, for the single steps that a search with the learned potential OrbMol-v2 found likeliest. Saddles have transition-state theory's rates, and bonds that break without one a ceiling, from rejoining at every collision. The rates are for 10 Pa of the vapour in 100 Pa of N2, and are forward ones alone, so less is lost where the products rejoin. Surfaces, chains and routes of several steps aren't counted, and can be far faster. Against 5 measured rates of silanes' and aluminium alkyls' eliminations at high pressure, the rates were off by a mean factor of 18.1 in ωB97M-V, 19.8 in PBE0-D3(BJ) and 86.0 in r²SCAN-D4. As free-energy barriers, in ωB97M-V, 8 differences between them of over 0.2 eV (0.68 on average) were 29% off, and 100% had the right sign. So ωB97M-V missed our pass mark (tenfold, with differences under 50% off and 85% right in sign). No transition metal's rate was checked, nor the slowing at low pressure. These rates aren't in the simulation.", "Ni(CH2CHCH2)Cp": {"fastest_at_400_°C": "Ni(CH2CHCH2)Cp → NiHCp + CH2CCH2", "doubts": ["Some of these results are doubtful; see the notes after them."], "log10 of a ceiling on the calculated channels' forward rate per second at 200, 300 and 400 °C": {"ωB97M-V": [-7.3, -2.6, 0.7], "PBE0-D3(BJ)": [-8.6, -3.6, -0.2], "r²SCAN-D4": [-12.4, -6.8, -2.9], "ωB97M(2)": [-23.1, -15.6, -10.4], "CCSD(T)": [-15.0, -8.9, -4.7]}, "notes_on_the_results": {"doubts": ["The fastest channel, Ni(CH2CHCH2)Cp → NiHCp + CH2CCH2, needs a change of spin, so its real rate may be lower by many powers of ten.", "ωB97M-V's energy of Ni(CH2CHCH2)Cp → NiHCp + CH2CCH2 is 70 kJ/mol below CCSD(T)'s 337 (both electronic), so the main value is unsure.", "The energy of Ni(CH2CHCH2)Cp → NiHCp + CH2CCH2 by ωB97M(2) lies 97 kJ/mol outside the other functionals' 267 to 313 (all electronic). Either side may be wrong."]}}, "SiH3N(CH3)2": {"fastest_at_400_°C": "SiH3N(CH3)2 → SiHN(CH3)2 + H2", "log10 of the calculated channels' forward rate per second at 200, 300 and 400 °C": {"ωB97M-V": [-14.8, -9.8, -6.3], "PBE0-D3(BJ)": [-13.4, -8.7, -5.3], "r²SCAN-D4": [-12.9, -8.3, -4.9], "ωB97M(2)": [-15.8, -10.6, -7.0], "CCSD(T)": [-15.0, -10.0, -6.5]}}}}, "simulated_growth": {"about": "Simulated every 25 °C. Growth is the metal's atoms a nm² in the last cycle, and counts from 0.15. It's unlimited, as in chemical vapour deposition, if it's over 30 or if a dose of the precursor by itself still deposits over a quarter as much after 200 to 1,900 s of it, on the shared steps, which lack any traps or routes that this cycle's add. That deposit may then still be changing, by tenfold or more. What one reactant deposits otherwise is named at about that share, and etching is a net loss of the metal. Such rates assume an endless supply of gas. Self-limited growth needn't be saturated, since the cycle may clear the residues that stop a reactant by itself. A window is where growth is self-limited, the metal's share of the deposit is within 9 at.% of the film's, the precursor doesn't go on depositing with its residues, and no foreign solid is named. One is named only if it's favoured at the end of every dose (in unlimited growth, of the precursor's), among the elements and the incomplete set of compounds, nearly all binary, that were calculated. The face also has to hold over one atom a nm² of each of its foreign elements, even if only in whole ligands, so a solid may be favoured within a window too. Of several, the one that gains most for each of its atoms is named, though another may be more stable. Where the cycles swing, and no solid passes that test in all of them, one that passes it in over half of them is named. All four functionals put every checked deposition from a halide, a carbonyl or RuO4 too far uphill, by about half of its enthalpy's mean size, so a lack of growth, or etching, may be false even where they agree.", "doubt": "Any metal from the precursor by itself grows at this compound face's rates, though it would soon cover the face, so such growth may be false. The precursor's carbon has no sink in the model's main runs, so any that stays shuts the face, and limits the growth by assumption. A lack of deposition by the precursor alone, or a window's upper end, is therefore no sign that it's stable. In the other limit, if its carbon can also become graphite with no barrier, which may be too easy, the precursor alone first goes on depositing at 550 °C in rev-vdW-DF2. Only bare C atoms and chains become graphite, so any other fragments can jam the face, and delay that by over 100 K. At 125 °C in rev-vdW-DF2 the cycles don't settle, but swing, and their mean is given. Such swings need the model's uniform layer, and may not be real. In rev-vdW-DF2 at 100 °C a dose converts or removes nearly all of the main solid in the one layer within reach, so with a deeper reach it might go on. Whether rev-vdW-DF2 has a window rests on which adsorbates are assumed to crowd each other.", "rev-vdW-DF2": {"outcomes": {"50 to 75 °C": "self-limited growth, off the film's composition", "100 °C": "self-limited growth, off the film's composition; a dose converts or removes nearly all of the main solid within reach, so the amounts may depend on that assumed depth", "125 to 150 °C": "self-limited growth", "175 to 225 °C": "self-limited growth, with solid SiC favoured", "250 to 475 °C": "self-limited growth", "500 to 600 °C": "self-limited growth, with solid C favoured", "625 °C": "self-limited growth, with solid C favoured; a dose converts or removes nearly all of the main solid within reach, so the amounts may depend on that assumed depth", "650 °C": "self-limited growth; a dose converts or removes nearly all of the main solid within reach, so the amounts may depend on that assumed depth"}, "°C": [100, 150, 200, 250, 300, 350, 400], "Ni in a cycle": [8.4, 5.4, 5.3, 7.3, 7.4, 7.6, 8.1], "Si in a cycle": [9.1, 11, 11, 15, 15, 15, 16], "Ni from the precursor alone, with no sink for its carbon": [0, 0.019, 0, 0, 0, 0, 0], "Ni from the precursor alone, if its residues can form solids, and its carbon graphite, with no barrier": [0, 0.019, 0, 0, 0, 0, 0], "where_the_layer_swings_from_cycle_to_cycle_so_that_the_last_ones'_mean_is_given": "125 °C", "C left in broken ligands by its first dose": [9.6, 5.9, 20, 34, 30, 26, 24]}, "r²SCAN+rVV10": {"outcomes": {"50 °C": "no growth of NiSi2", "75 to 150 °C": "self-limited growth, off the film's composition; a dose converts or removes nearly all of the main solid within reach, so the amounts may depend on that assumed depth", "175 °C": "self-limited growth; a dose converts or removes nearly all of the main solid within reach, so the amounts may depend on that assumed depth", "200 to 525 °C": "self-limited growth", "550 °C": "self-limited growth, with solid SiC favoured", "575 to 650 °C": "self-limited growth, with solid C favoured"}, "°C": [100, 150, 200, 250, 300, 350, 400], "Ni in a cycle": [7.1, 8.4, 9.5, 7.3, 7.4, 7.7, 7.7], "Si in a cycle": [4.5, 7.7, 19, 15, 15, 15, 16], "Ni from the precursor alone, with no sink for its carbon": [0.013, 0, 0, 0, 0, 0, 0], "Ni from the precursor alone, if its residues can form solids, and its carbon graphite, with no barrier": [0.013, 0, 0, 0, 0, 0, 0], "earlier_cycles_that_did_grow_where_the_last_doesn't,_if_ten_or_more": {"50 °C": 14}, "where_the_layer_swings_from_cycle_to_cycle_so_that_the_last_ones'_mean_is_given": "175 °C", "C left in broken ligands by its first dose": [9.7, 14, 30, 32, 30, 28, 26], "at_50_°C_where_the_cycles_give_no_growth": {"most_limiting_step": "N(CH3)2* → CH3NCH2* + H*, in the dose and purge of Ni(CH2CHCH2)Cp. Its barrier on the bare face is 1.00 eV. Made ten times faster both ways, it raises the growth a few cycles later from 0.12 to 2.3, the most of 9 tried that pile up no residue. Over the last 20 of 200 more cycles the mean growth is 2.3 with that haste, and 0.12 without."}}, "optB88-vdW": {"outcomes": {"50 to 100 °C": "self-limited growth, off the film's composition", "125 °C": "self-limited growth, off the film's composition; a dose converts or removes nearly all of the main solid within reach, so the amounts may depend on that assumed depth", "150 to 175 °C": "self-limited growth", "200 to 275 °C": "self-limited growth, with solid SiC favoured", "300 to 450 °C": "self-limited growth", "475 °C": "self-limited growth, with solid SiC favoured", "500 °C": "self-limited growth, with solid C favoured", "525 °C": "self-limited growth, with solid SiC favoured", "550 to 625 °C": "self-limited growth, with solid C favoured", "650 °C": "self-limited growth; a dose converts or removes nearly all of the main solid within reach, so the amounts may depend on that assumed depth"}, "°C": [100, 150, 200, 250, 300, 350, 400], "Ni in a cycle": [8.7, 6.2, 4.5, 6.4, 7.5, 7.6, 7.6], "Si in a cycle": [5.8, 12, 8.9, 13, 15, 15, 15], "Ni from the precursor alone, with no sink for its carbon": [0.006, 0.017, 0.0057, 0, 0, 0.0055, 0.0097], "Ni from the precursor alone, if its residues can form solids, and its carbon graphite, with no barrier": [0.006, 0.017, 0.0057, 0, 0, 0.0055, 0.0097], "C left in broken ligands by its first dose": [9.7, 8.8, 24, 34, 31, 28]}, "RPBE": {"outcomes": {"50 to 125 °C": "no growth of NiSi2", "150 to 650 °C": "no growth of NiSi2, with solid C favoured"}, "°C": [100, 150, 200, 250, 300, 350, 400], "Ni in a cycle": [0, 0, 0.0065, 0, 0, 0, 0], "Si in a cycle": [0, 0, 0, 0, 0, 0, 0], "Ni from the precursor alone, with no sink for its carbon": [-0.012, -0.014, -0.011, 0.0073, 0, 0, 0], "Ni from the precursor alone, if its residues can form solids, and its carbon graphite, with no barrier": [-0.012, -0.014, -0.011, 0.0073, 0, 0, 0], "still_changing_in_the_last_cycle": "150, 525, 575 and 625 °C", "C left in broken ligands by its first dose": [2.8, 2.3, 0.52, 2.4, 5.5, 7.0, 7.5], "at_400_°C_where_the_cycles_give_no_growth": {"left_on_each_nm2": {"cyclo[CCHCHCHCH]*": 2.4, "Si*": 1.1, "Ni(cyclo[CCHCHCHCH])*": 0.87, "CHCHCH*": 0.25}, "most_limiting_step": "The face is still slowly filling with C, of which the doses remove less than they bring."}}, "rev-vdW-DF2, if every adsorbate crowds every other": {"50 to 300 °C": "no growth of NiSi2", "325 to 525 °C": "no growth of NiSi2, with solid C favoured", "550 °C": "no growth of NiSi2, with solid C favoured; the precursor by itself deposits more if its residues can form Ni3C (which is unstable to its elements at 300 °C, and so stands for an impure film)", "575 °C": "unlimited growth, off the film's composition, with solid C favoured", "600 °C": "self-limited growth, with solid C favoured", "625 to 650 °C": "self-limited growth"}}, "one_simulated_cycle": {"about": "Cycle 78 of rev-vdW-DF2's simulation at 300 °C, on each nm². Only the largest amounts are given.", "doses": [{"dose": "Ni(CH2CHCH2)Cp", "gases_given_off_less_taken_up": {"Ni(CH2CHCH2)Cp(g)": -7.4, "CH3CHCH2(g)": 5.0, "CH2CCH2(g)": 2.0, "CpH(g)": 0.98}, "left_after_its_purge": {"cyclo[CCHCHCHCH]*": 3.9, "cyclo[CH(Si)CHCHCHCH]*": 2.5, "SiCH2CHCH2*": 0.27, "Si*": 0.23, "CHCHCH*": 0.059}, "change_in_solids": {"NiSi2(s)": 5.2, "NiSi(s)": 2.2}}, {"dose": "SiH3N(CH3)2", "gases_given_off_less_taken_up": {"SiH3N(CH3)2(g)": -15, "H2(g)": 12, "HN(CH3)2(g)": 12, "CpH(g)": 6.3, "CH3NCH2(g)": 3.1, "CH3CHCH2(g)": 0.33, "cyclo[CH2CH2CH2CHCH](g)": 0.14}, "left_after_its_purge": {"Si*": 16}, "change_in_solids": {"NiSi2(s)": 2.3, "NiSi(s)": -2.2}}]}, "simulated_window_up_to_400_°C": {"rev-vdW-DF2": "125 to 150 and 250 to 400 °C", "r²SCAN+rVV10": "175 to 400 °C", "optB88-vdW": "150 to 175 and 300 to 400 °C", "RPBE": "none", "agreement": "The functionals disagree on whether there is one.", "rev-vdW-DF2, if every adsorbate crowds every other": "none", "what the precursor's own deposition leaves of each window if its carbon can also become graphite with no barrier": {"rev-vdW-DF2": "125 to 150 and 250 to 400 °C", "r²SCAN+rVV10": "175 to 400 °C", "optB88-vdW": "150 to 175 and 300 to 400 °C"}, "caveat": "Within rev-vdW-DF2's window, a long dose of the precursor by itself favours solid C. It might go on decomposing on that solid, which the model can't show, so a real window may end far lower.", "solids_within_a_cycle": "At 300 °C rev-vdW-DF2 favours solid C after Ni(CH2CHCH2)Cp, by 1.19 eV an atom. The model keeps such atoms on top, for another dose to remove, so a real film may be less pure, or that solid.", "self-limited growth, without the window's other conditions": {"rev-vdW-DF2": "50 to 400 °C", "r²SCAN+rVV10": "75 to 400 °C", "optB88-vdW": "50 to 400 °C", "RPBE": "none"}}}